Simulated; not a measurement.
{"formula": "AgScTe2", "space_group": "R3m", "property": "electronic permittivity and Born charges", "method": {"name": "HSE06 perturbation theory, with the ions held, on the structure from r²SCAN+rVV10", "program": "dft", "known_error": "In our tests of HSE06 on 19 crystals without moments, the electronic permittivity was typically 2% from the measured one, and at worst 35% too low."}, "notes": ["The indices and the reflectance, at normal incidence, hold well below the gap and above the vibrations, and the polarisability is by Clausius and Mossotti's relation. A single permittivity is a mean over directions, and the single index and the reflectance follow from the mean electronic permittivity. The principal indices are listed lowest first, and the birefringence is their spread.", "Tensors have x along a and y in the plane of a and b, and a Born tensor is that of the atom at its site's listed position, with a row for each direction of the field. An element's sites are numbered in the structure's order.", "The structure's stability wasn't tested in HSE06.", "The remaining notes are on the crystal's structure and ground state.", "r²SCAN+rVV10 puts Cu's and Ag's filled d levels too high, so such a compound's gap is typically 0.6 to 1.1 eV too narrow, and can close.", "With spin–orbit coupling a gap in r²SCAN+rVV10 is usually too narrow, so it needn't be nearer the real one than the gap without."], "caution": "Some of these results are doubtful; see the notes after them.", "structure": {"cell": {"a": 4.229, "c": 22.278}, "sites": [["Ag", "3a", 0, 0, 0], ["Sc", "3a", 0, 0, 0.1425], ["Te", "3a", 0, 0, 0.3983], ["Te", "3a", 0, 0, 0.879]], "relaxed_in": "r²SCAN+rVV10", "starting_structure": "a calculated one from the Open Quantum Materials Database"}, "values": {"electronic_permittivity": 9.25, "refractive_index": 3.04, "principal_refractive_indices": [2.941, 3.09, 3.09], "birefringence": 0.148, "reflectance_below_the_gap": 0.255, "electronic_polarisability_Å3_per_formula_unit": 20.1, "electronic_permittivity_tensor": [[9.55, 0, 0], [0, 9.55, 0], [0, 0, 8.65]], "born_charges_e": [{"site": "Ag", "mean": 1.17, "tensor": [[1.08, 0, 0], [0, 1.08, 0], [0, 0, 1.34]]}, {"site": "Sc", "mean": 3.59, "tensor": [[4.28, 0, 0], [0, 4.28, 0], [0, 0, 2.22]]}, {"site": "Te1", "mean": -2.53, "tensor": [[-2.91, 0, 0], [0, -2.91, 0], [0, 0, -1.77]]}, {"site": "Te2", "mean": -2.23, "tensor": [[-2.45, 0, 0], [0, -2.45, 0], [0, 0, -1.79]]}]}, "ground_state": {"method": "r²SCAN+rVV10", "program": "dft", "energy_above_hull_meV_per_atom": 21, "magnetic_order": "none"}, "notes_on_the_results": {"notes": ["Those differ slightly, which adds to the error of any difference between the runs, and can by itself fail a check.", "The field's first k-mesh was too coarse, so HSE06's response is from a finer one.", "Where the gap without exact exchange is narrow or closed, as it is here, HSE06's electronic permittivity can be far off.", "Spin–orbit coupling more than halves the gap in r²SCAN+rVV10, so these values, which leave it out, may be far off.", "The remaining notes are on the crystal's structure and ground state.", "Another structure of this formula, one built by analogy with a form of AgScSe₂, in space group P-3m1, lies 17 meV per atom below the crystal."]}, "run_times": {"this_property": ["HSE06 single point (4 atoms, 75 k-points): 10 s on 16 vCPUs (AMD EPYC).", "HSE06 DFPT permittivity and Born charges with their ground state (4 atoms, 75 k-points): 5.2 min on 16 vCPUs (Intel Xeon).", "r²SCAN DFPT permittivity and Born charges with their ground state (4 atoms, 75 k-points): 40 s on 4 vCPUs (AMD EPYC).", "r²SCAN DFPT permittivity and Born charges with their ground state (4 atoms, 242 k-points, 512-point k-mesh for the density and further k-points of its own for the field's response): 3.1 min on 4 vCPUs (Intel Xeon).", "HSE06 DFPT permittivity and Born charges with their ground state (4 atoms, 256 k-points, further k-points of its own for the field's response): 3.4 min on 32 vCPUs (Intel Xeon).", "Together these used 3.5 vCPU-hours."]}}